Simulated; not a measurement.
{"formula": "CsKIrF6", "space_group": "P312", "property": "magnetocrystalline anisotropy and orbital moments", "method": {"name": "r²SCAN with spin–orbit coupling", "program": "dft", "known_error": "Our tests hardly cover such a crystal, and so don't give its error."}, "notes": ["These values belong to the calculated collinear order, which may well not be the real one, and another order would have others.", "With 4d and 5d ions we have set three insulators against measurements, whose sizes are uncertain by a factor of two or three. For SrRu₂O₆ and NaOsO₃ r²SCAN gave the measured easy axis, but a smaller size, by up to about five times, or fifteen with canting left out. For (NH₄)₂ReF₆, with rubidium standing in for its ammonium, it gave about twice the size that a powder's susceptibility suggests, and the other sign.", "The finest k-mesh has 343 points, with a smearing of 0.05 eV.", "The anisotropy is for 0 K, and includes the dipolar energy.", "The remaining notes are on the crystal's structure and ground state.", "With spin–orbit coupling a gap in r²SCAN is usually too narrow, so it needn't be nearer the real one than the gap without.", "The magnetic orders were compared without spin–orbit coupling, which is strong on Ir, and can change which is lowest.", "r²SCAN can choose the wrong magnetic order, or give one to a crystal that really has none."], "caution": "Some of these results are doubtful; see the notes after them.", "values": {"anisotropy_constant_MJ_per_m3": -5.99, "anisotropy_energy_meV_per_magnetic_atom": -7.5, "easy_plane_at_right_angles_to": "c", "direction_is_clear_of_the_known_error": null, "spin_magnetisation_T": 0.06}, "structure": {"cell": {"a": 6.277, "c": 5.908}, "sites": [["Cs", "1a", 0, 0, 0], ["K", "1d", "1/3", "2/3", 0.5], ["Ir", "1f", "2/3", "1/3", 0.5], ["F", "6l", 0.4128, 0.0782, 0.6891]], "relaxed_in": "r²SCAN", "starting_structure": "a calculated one from the Alexandria database"}, "ground_state": {"method": "r²SCAN", "program": "dft", "energy_above_hull_meV_per_atom": 53, "magnetic_order": "ferromagnetic", "kind_of_order_is_decided_in_this_method": false}, "notes_on_the_results": {"notes": ["These values may be far off, even in sign, since it is an insulator whose Ir has 3 of one spin's d orbitals, and 2 of the other's, over 80% full.", "The anisotropy is from self-consistent runs with spin–orbit coupling, since second variation fails for it. In r²SCAN, without the coupling, the spin moments within atomic spheres are Ir 0.53, F 0.04 μB. Without spin–orbit coupling, and on a rough k-mesh, the gap is about 0.6 eV. With the coupling, the narrowest in the self-consistent runs is 0.45 eV.", "The spins come out lying in the plane at right angles to c. Along c they cost 7.53 meV per magnetic atom more, so K = −5.99 MJ/m³.", "No orbital moments are given, since they come from second variation, which fails for this crystal.", "The anisotropy field 2|K|/M would be 260.2 T, but no field, magnetic hardness or energy product is given as a value where μ₀M is under 0.2 T.", "The remaining notes are on the crystal's structure and ground state.", "The magnetic order is undecided, since the lowest states are too close to rank with confidence.", "The gap depends on the order: in r²SCAN and on the same k-points, another state, with opposed spins and no net moment, has a gap that is 0.06 eV wider.", "Without a U, the gap in r²SCAN of a compound with moments on an open d shell can be several times too narrow.", "Spin–orbit coupling takes the ground state's largest spin moment from 0.53 to 0.32 μB."]}, "run_times": {"this_property": ["r²SCAN single point with force-theorem magnetic anisotropy, stopped by an error (9 atoms, 96 k-points, spin-polarised): 34 s on 16 vCPUs (Intel Xeon).", "r²SCAN single point (9 atoms, 96 k-points, spin-polarised): 38 s on 4 vCPUs (Intel Xeon).", "pymatgen, Ewald sums of magnetic dipoles: 1 s on 4 vCPUs (AMD EPYC).", "r²SCAN+SOC single point, 2 runs (9 atoms, 96 k-points): 3.0 to 6.2 min each on 4 vCPUs (Intel Xeon).", "r²SCAN+SOC single point, 2 runs (9 atoms, 7×7×7 k-mesh): 3.7 min each on 16 vCPUs (Intel Xeon).", "Together these used 2.8 vCPU-hours."]}}